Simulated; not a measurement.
{"formula": "Ca4P2Se", "space_group": "Fd-3m", "property": "Seebeck coefficient against doping and temperature", "of": {"carriers": "electrons"}, "method": {"name": "Boltzmann equation at a constant relaxation time, on HSE06's bands with spin–orbit coupling, as our own script fitted them to its levels and r²SCAN's", "program": "The DFT code and BoltzTraP2 26.3.1", "known_error": "In our only tests with gaps over 1 eV in r²SCAN, on three oxides and TiCoSb, whose gaps reach 2.2 eV, it fell short of all 14 measured coefficients, typically by a third."}, "notes": ["BoltzTraP2 interpolated the bands from 121 k-points that symmetry leaves distinct, and misses further points near the edges by about 3 meV.", "Each mass is that of one parabolic band with as many electrons and the same conductivity or Seebeck coefficient.", "While one sign of carrier conducts, the coefficient depends on how the relaxation time changes with energy, and not on its length. The second set of values has scattering in proportion to the density of states, which in doped crystals missed measurements by more, nearly always falling short, and sometimes had the wrong sign.", "The highest power factor is sought among the dopings of 10¹⁷ to 10²¹ per cm³ that give the coefficient the carriers' own sign, and leave the Fermi level within 0.5 eV of the gap.", "Doping only moves the Fermi level in the static crystal's bands, which is crude at 10²¹ per cm³. Phonon drag and polarons are left out, and whether the crystal can be so doped or so heated isn't calculated.", "The remaining notes are on the crystal's structure and ground state.", "The gap in r²SCAN+rVV10 is typically 20 to 30% too narrow, by our tests."], "caution": "Some of these results are doubtful; see the notes after them.", "values": {"net_doping_per_cm3": [1e+18, 1e+19, 1e+20, 1e+21], "seebeck_coefficient_microvolt_per_K": {"300 K": [-388, -199, -63, null], "600 K": [-480, -286, -117, null], "900 K": [-537, -340, -160, null]}, "seebeck_coefficient_with_scattering_by_density_of_states_microvolt_per_K": {"300 K": [-336, -153, -33, null], "600 K": [-425, -232, -71, null], "900 K": [-477, -281, -105, null]}, "conductivity_over_relaxation_time_1e18_per_ohm_m_s": {"300 K": [0.061, 0.6, 5.3, null], "600 K": [0.057, 0.56, 5.1, null], "900 K": [0.052, 0.52, 4.8, null]}, "fermi_level_above_the_conduction_band_bottom_eV": {"300 K": [-0.05, 0.02, 0.16, null], "600 K": [-0.16, -0.03, 0.15, null], "900 K": [-0.29, -0.11, 0.12, null]}, "conductivity_mass_in_electron_masses": {"300 K": [0.46, 0.47, 0.53, null], "600 K": [0.5, 0.5, 0.55, null], "900 K": [0.54, 0.54, 0.58, null]}, "seebeck_mass_in_electron_masses": {"300 K": [0.44, 0.44, 0.46, null], "600 K": [0.45, 0.45, 0.47, null], "900 K": [0.47, 0.47, 0.48, null]}, "highest_power_factor_over_relaxation_time_1e10_W_per_m_K2_s": {"300 K": 2.6, "600 K": 7.1, "900 K": 13}, "doping_at_that_power_factor_per_cm3": {"300 K": 3e+19, "600 K": 7e+19, "900 K": 1e+20}, "seebeck_coefficient_at_that_power_factor_microvolt_per_K": {"300 K": -134, "600 K": -138, "900 K": -140}, "gap_of_these_bands_eV": 1.99}, "structure": {"origin_choice": 2, "cell": {"a": 12.003}, "sites": [["Ca", "32e", 0.2355, 0.2355, 0.2355], ["P", "16c", 0, 0, 0], ["Se", "8b", 0.375, 0.375, 0.375]], "relaxed_in": "r²SCAN+rVV10", "starting_structure": "a calculated one from the Alexandria database"}, "ground_state": {"method": "r²SCAN+rVV10", "program": "dft", "energy_above_hull_meV_per_atom": 96, "magnetic_order": "none"}, "notes_on_the_results": {"notes": ["The bands are r²SCAN's, corrected by a fit to HSE06's own levels at 33 k-points. Near the edges the fit misses a point that is left out of it by about 2 meV, on average.", "The bands have a gap of 1.99 eV, against a gap of 1.65 eV in r²SCAN with spin–orbit coupling.", "Within 0.3 eV of their bottom, the conduction bands have minima at Γ (one valley).", "A null Seebeck coefficient at one doping is where the Fermi level would lie over 0.5 eV beyond the gap, which wasn't calculated."]}, "run_times": {"this_property": ["r²SCAN single point, 2 runs (14 atoms): 8 s (3×3×3 k-mesh) and 13 s (5×5×5 k-mesh) on 4 vCPUs (AMD EPYC).", "r²SCAN single point with band energies, 2 runs (14 atoms, 3×3×3 k-mesh): 12 s (bands at 12 k-points) and 17 s (bands at 22 k-points) on 4 vCPUs (AMD EPYC).", "r²SCAN+SOC single point with band energies, 5 runs (14 atoms, 3×3×3 k-mesh): from 10 s (bands at 3 k-points) to 48 s (bands at 35 k-points) on 16 vCPUs (Intel Xeon), summing to 2.5 min.", "r²SCAN+SOC single point with band energies (14 atoms, 3×3×3 k-mesh, bands at 2 k-points): 33 s on 4 vCPUs (Intel Xeon).", "Gaussian-process model of a hybrid's correction to the bands, 3 runs: 1 to 2 s each on 4 vCPUs (AMD EPYC), summing to 4 s.", "HSE06+SOC single point with band energies, 2 runs (14 atoms, 2×2×2 k-mesh, light settings): 3.0 min (bands at 12 k-points) and 5.0 min (bands at 18 k-points) on 16 vCPUs (Intel Xeon).", "BoltzTraP2, band interpolation and Boltzmann transport (14 atoms, 13 bands, 121 irreducible k-points): 4 s on 4 vCPUs (AMD EPYC).", "BoltzTraP2, band interpolation and search for valleys (14 atoms, 13 bands, 121 irreducible k-points): 2 s on 4 vCPUs (AMD EPYC).", "Together these used 2.9 vCPU-hours."]}}